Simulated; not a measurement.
{"film": "amorphous Al₂SiO₅", "guest": "Ca", "charge": "+2", "method": "Plane-wave PAW DFT in our DFT code, at Γ, in fixed periodic cells with one added atom of the guest. Many starts were proposed by a learned potential, and r²SCAN found every structure here, with a cutoff of 330 eV, coarse grids and a held total spin. Energies are single points at those structures, with a free spin and the program's search for lower electronic states, in r²SCAN, r²SCAN+rVV10 and PBEsol at 570 eV, and in HSE06 and DD-PBE0 at 510 eV. (The cutoffs are smooth, and the program's warnings quote their upper ends, 10% higher.) Another method may prefer another site, spin or path than r²SCAN's. DD-PBE0 is PBE0 with 1/ε∞ of exact exchange, here 0.39. A full shell with a wide gap was tested for a magnetic state only in r²SCAN. There is no spin–orbit coupling, and no thermal or zero-point term. A cell's highest filled and lowest empty Kohn–Sham levels are given where they lie at the guest, shifted for its images, which can put them outside the gap.", "cells": "The film is modelled by 6 periodic cells, with no surface, which were chosen from 8 for a low energy, a wide gap and few dangling bonds. First the learned potential PET-MAD-S 1.6 quenched them from the melt at a median rate of about 70 K/ps, with springs to keep hot anions from pairing. r²SCAN, in an earlier build of our DFT code, then aged each by keeping whichever of over 100 local disturbances lowered it, and r²SCAN+rVV10 relaxed it to zero stress. This record uses 2 of them.", "check_against_measurements": "This film and charge haven't been checked. In the method's main check, which it missed, singly charged ions' barriers in SiO₂ and As₂Se₃ were about a quarter too low. Six looser comparisons were from 56% too low to 31% too high, and four disputed or doubtful measurements were missed by factors of 2 to 9.", "known_errors": "Cells' barriers scatter by a median 21% of their mean. A missed chain leaves a barrier too high, and a missed site too low. Searched twice as hard from another seed, 11 barriers under 2.8 eV moved by a mean of 7% (37% at worst). Higher ones are usually too high: 11 moved by a mean of 12% (39% at worst), mostly downwards. The RPA, at r²SCAN's structures, differed from 113 full shells' barriers by a mean of 4%, and VASP's r²SCAN from 14 barriers by 1%. In cells four times as large, 9 barriers at charge +1 moved by a mean of 1.4%, and 3 other saddles weren't found again. Real films have rarer and deeper traps, and other defects, than a few small cells do.", "film_alone": {"atoms_in_a_cell": {"Al": 28, "O": 70, "Si": 14}, "density_g_per_cm3": 2.85, "r²SCAN_permittivity_at_Γ_as_a_median_of_three_cells": {"static": 6.53, "optical": 2.55}, "gap_at_Γ_eV": {"r²SCAN": 4.64, "r²SCAN+rVV10": 4.55, "PBEsol": 3.92, "HSE06": 5.75, "DD-PBE0": 7.94}}, "definitions": "A cell's barrier is the highest top on the lowest chain of hops found that takes the guest from its lowest site to a site at least 10 Å away, and counts from the lowest site. The search, in r²SCAN, pulled the guest from the low sites in many directions, ran elastic bands between some of them, converged the saddles that mattered, and relaxed to both sides of each. The other methods were run only at the first site and r²SCAN's one or two highest tops, so they can miss their own highest. It's that atom's own barrier, with no field and no other defect. The charge is the whole cell's, and the barrier has no correction for its images. The film's strain energy is that of its atoms as they stand, with the guest taken away, over the untouched film. Its lasting change compares the last site with the first, each emptied and relaxed. Two of the film's atoms count as bonded up to 0.33 Å over their covalent radii's sum, unless both are Si, Ge, B or P and they share two or more N, O or C neighbours. A bond is listed as broken or made only if their distance also changes by over 0.5 Å, and a metal's contacts with metals, Si or Ge aren't listed.", "this_charge's_mean_energy_over_the_stablest_at_mid-gap_eV": {"r²SCAN": 0.0, "HSE06": 0.0}, "mean_barrier_eV": {"r²SCAN": 2.92, "r²SCAN+rVV10": 2.91, "PBEsol": 2.66, "HSE06": 2.9, "DD-PBE0": 3.0}, "methods_spread_percent_of_r²SCAN's": 12, "methods_agree_on_the_cells'_order": true, "rates": {"about": "log₁₀ of the rate a second of such a move, from each method's mean barrier, with an assumed prefactor of 10¹³ a second, no field, and the film and the charge unchanged. An error of 0.2 eV is 1.5 powers of ten at 400 °C.", "100 °C": {"r²SCAN": -26.4, "r²SCAN+rVV10": -26.3, "PBEsol": -22.9, "HSE06": -26.2, "DD-PBE0": -27.5, "r²SCAN's_slowest_and_fastest_cells": [-32.0, -20.8]}, "400 °C": {"r²SCAN": -8.9, "r²SCAN+rVV10": -8.8, "PBEsol": -6.9, "HSE06": -8.7, "DD-PBE0": -9.5, "r²SCAN's_slowest_and_fastest_cells": [-12.0, -5.7]}}, "by_cell": {"cell 1": {"search": "8 paths that a learned potential proposed, 557 pulls (25 of them drawing together atoms of the film that had lost a bond) and 14 bands met 135 sites and 40 converged saddles, in 19,355 force calls, of which the last 7,436 gained little or nothing. It had gone on from a lower site that was found after it first ended.", "barrier_eV": {"r²SCAN": 3.33, "r²SCAN+rVV10": 3.33, "PBEsol": 3.05, "HSE06": 3.29, "DD-PBE0": 3.38}, "r²SCAN": {"lowest_site": {"film's_bonds_changed": {"broken": {"Al–O": 3}, "made": {"Al–O": 2, "Si–O": 1}}, "neighbours_Å": "O 2.22, O 2.29, O 2.39, O 2.48, O 2.55, O 2.60", "guest's_Bader_charge_e": 1.66, "cell's_moment_μB": 0, "film's_strain_energy_eV": 1.49, "atoms_within_3.6_Å_of_the_guest_xyz": "O 1.16 -1.42 1.25; O 0.23 1.98 -1.12; O -0.15 -0.86 -2.22; O -0.92 1.98 1.17; O 2.33 0.49 -0.90; O -1.56 -2.05 0.39; Si 1.82 1.82 -1.61; Si -2.01 1.17 2.00; O -1.66 -0.35 2.58; O -3.00 0.48 0.87; O 0.36 -3.09 -1.11; O -1.95 1.08 -2.54; Si 0.82 -2.23 -2.42; Al 1.38 -0.97 2.99; Al -2.91 -1.35 1.27; Si -1.39 -0.34 -3.15; Si -0.84 -3.40 -0.09; Al -0.68 3.45 0.18; Si 2.58 -2.23 1.10"}, "highest_top": {"distance_from_the_lowest_site_Å": 7.7, "film's_bonds_changed_since_then": {"broken": {"Al–O": 5}, "made": {"Al–O": 4}}, "neighbours_Å": "O 2.22, O 2.25, O 2.33, O 2.40, O 2.56, O 2.73, O 2.97", "guest's_Bader_charge_e": 1.58, "cell's_moment_μB": 0, "film's_strain_energy_eV": 3.8, "atoms_within_3.6_Å_of_the_guest_xyz": "O 0.81 -1.34 1.57; O -0.68 1.06 -1.87; O -1.51 -1.28 -1.21; O 1.95 1.15 0.80; O -1.32 2.11 0.58; Si -0.78 -0.49 -2.45; Al 1.42 0.19 2.22; O 0.74 -0.96 -2.44; Al -0.97 2.57 -1.06; O -1.73 -1.81 1.60; O -0.23 0.21 2.99; Al -2.69 -1.52 0.05; Si -0.48 -1.47 2.69; O 0.71 3.22 -0.64; Al 3.32 0.48 -0.43; O 2.98 -1.15 -1.17"}, "hops": [{"top_eV": 3.16, "neighbours_at_the_top_Å": "O 2.24, O 2.31, O 2.31, O 2.40, O 2.42, O 2.74, O 2.94", "next_site_eV": 0.16, "neighbours_there_Å": "O 2.25, O 2.36, O 2.42, O 2.46, O 2.66, O 2.87, O 3.02", "guest_moves_Å": 4.8, "film's_largest_move_Å": 0.8, "lesser_sites_passed": 3}, {"top_eV": 2.17, "neighbours_at_the_top_Å": "O 2.25, O 2.31, O 2.33, O 2.39, O 2.40, O 2.61", "next_site_eV": 1.44, "neighbours_there_Å": "O 2.31, O 2.37, O 2.37, O 2.37, O 2.39, O 2.39", "guest_moves_Å": 2.7, "film's_largest_move_Å": 1.7, "lesser_sites_passed": 1}, {"top_eV": 2.32, "neighbours_at_the_top_Å": "O 2.19, O 2.25, O 2.26, O 2.56, O 2.62, O 2.88, O 3.00", "next_site_eV": 1.13, "neighbours_there_Å": "O 2.11, O 2.28, O 2.30, O 2.36, O 2.48, O 2.59, O 2.82", "guest_moves_Å": 3.0, "film's_largest_move_Å": 0.5}, {"top_eV": 1.45, "neighbours_at_the_top_Å": "O 2.13, O 2.27, O 2.30, O 2.35, O 2.50, O 2.52, O 2.81", "next_site_eV": 1.07, "neighbours_there_Å": "O 2.16, O 2.29, O 2.30, O 2.30, O 2.54, O 2.56, O 2.76", "guest_moves_Å": 0.2, "film's_largest_move_Å": 1.1}, {"top_eV": 3.33, "neighbours_at_the_top_Å": "O 2.22, O 2.25, O 2.33, O 2.40, O 2.56, O 2.73, O 2.97", "next_site_eV": 0.26, "neighbours_there_Å": "O 2.30, O 2.41, O 2.44, O 2.50, O 2.54, O 2.72, O 2.87", "guest_moves_Å": 6.2, "film's_largest_move_Å": 1.1, "lesser_sites_passed": 4}, {"top_eV": 2.53, "neighbours_at_the_top_Å": "O 2.17, O 2.21, O 2.37, O 2.44, O 2.76, O 2.94", "next_site_eV": 1.83, "neighbours_there_Å": "O 2.13, O 2.36, O 2.42, O 2.42, O 2.51, O 2.73, O 2.80, O 2.96, O 2.97", "guest_moves_Å": 4.5, "film's_largest_move_Å": 0.6}], "film's_bonds_changed_at_the_end": {"broken": {"Al–O": 1, "Si–O": 1}, "made": {"Al–O": 3}}, "lasting_change_in_the_film_eV": 0.0}}, "cell 2": {"search": "182 pulls and 8 bands met 59 sites and 14 converged saddles, in 6,034 force calls, of which the last 3,842 gained little or nothing.", "barrier_eV": {"r²SCAN": 2.5, "r²SCAN+rVV10": 2.49, "PBEsol": 2.27, "HSE06": 2.52, "DD-PBE0": 2.62}, "r²SCAN": {"lowest_site": {"film's_bonds_changed": {"broken": {"Al–O": 4, "Si–O": 1}, "made": {"Al–O": 2, "Si–O": 1}}, "neighbours_Å": "O 2.29, O 2.30, O 2.39, O 2.44, O 2.49, O 2.54, O 2.69", "guest's_Bader_charge_e": 1.65, "cell's_moment_μB": 0, "film's_strain_energy_eV": 1.71, "atoms_within_3.6_Å_of_the_guest_xyz": "O -0.47 2.20 -0.40; O 1.33 -1.88 -0.09; O -0.64 -1.13 -2.01; O -1.14 1.22 1.78; O -1.87 -1.62 0.22; O 1.48 0.23 -2.06; O -0.15 -1.00 2.49; Si -2.10 -1.60 -1.39; Si -0.75 2.66 1.15; Al 2.83 -1.16 0.46; Si 0.68 -0.87 -2.93; Si -1.27 0.08 2.91; O 3.25 0.42 -0.14; O 2.58 -0.77 2.16; Si 0.77 -3.38 -0.25"}, "highest_top": {"distance_from_the_lowest_site_Å": 7.0, "film's_bonds_changed_since_then": "none", "neighbours_Å": "O 2.19, O 2.25, O 2.27, O 2.35, O 2.48, O 2.89", "guest's_Bader_charge_e": 1.63, "cell's_moment_μB": 0, "film's_strain_energy_eV": 2.28, "atoms_within_3.6_Å_of_the_guest_xyz": "O -1.62 1.01 -1.07; O 0.95 -1.00 1.78; O -1.57 -0.69 1.49; O 0.64 0.43 -2.22; O 0.90 1.65 1.62; Si -0.53 1.63 -2.10; Si -0.52 -1.79 2.13; O 2.80 0.67 -0.22; Si 1.55 0.41 2.43; O 0.37 2.69 -1.36; O -0.86 -1.69 -2.43; Al 2.49 0.38 -1.90; Al 0.66 -1.25 -3.01; O -0.57 -3.10 1.12; O 2.29 -1.32 -2.33"}, "hops": [{"top_eV": 2.18, "neighbours_at_the_top_Å": "O 2.20, O 2.21, O 2.32, O 2.37, O 2.90", "next_site_eV": 0.77, "neighbours_there_Å": "O 2.38, O 2.44, O 2.45, O 2.50, O 2.57, O 2.59, O 2.63", "guest_moves_Å": 5.1, "film's_largest_move_Å": 0.5, "lesser_sites_passed": 1}, {"top_eV": 2.5, "neighbours_at_the_top_Å": "O 2.19, O 2.25, O 2.27, O 2.35, O 2.48, O 2.89", "next_site_eV": 1.76, "neighbours_there_Å": "O 2.34, O 2.38, O 2.50, O 2.50, O 2.61, O 2.69", "guest_moves_Å": 4.7, "film's_largest_move_Å": 1.0, "lesser_sites_passed": 2}, {"top_eV": 1.98, "neighbours_at_the_top_Å": "O 2.39, O 2.45, O 2.61, O 2.63, O 2.66, O 2.80, Al 2.90, O 2.99", "next_site_eV": 1.95, "neighbours_there_Å": "O 2.40, O 2.47, O 2.50, O 2.56, O 2.60, O 2.73, O 2.81", "guest_moves_Å": 1.7, "film's_largest_move_Å": 0.4}], "film's_bonds_changed_at_the_end": {"broken": {"Al–O": 1}}, "lasting_change_in_the_film_eV": 0.0}}}, "doubts": ["Some of these results are doubtful; see the notes after them."], "notes_on_the_results": {"doubts": ["In cell 1 the guest leaves the film damaged, so a lower way probably exists, which may be a collective one."]}, "run_times": ["further relaxations at one charge, in r²SCAN at the searches' cutoff, in our DFT code, 2 runs (113 atoms): 68 to 71 s each on one H100.", "a stretch of the search for hops, in r²SCAN at the searches' cutoff, in our DFT code, 5 runs (113 atoms): 244 to 760 s each on one H100.", "searches for saddles and their ends with a learned potential, and not DFT, 4 runs (113 atoms): 136 to 270 s each on one shared H100.", "saddles from proposed paths, in r²SCAN at the searches' cutoff, in our DFT code, 2 runs (113 atoms): 46 to 51 s each on one H100.", "relaxations of the film with the guest taken out, in r²SCAN at the searches' cutoff, in our DFT code, 3 runs (112 atoms): 163 to 265 s each on 4 vCPUs (AMD EPYC 9755).", "single points in r²SCAN, with the search for lower states, in our DFT code, 7 runs (112 to 113 atoms): 50 to 288 s each on 8 vCPUs (AMD EPYC 9755).", "bands that could complete a lower chain, in r²SCAN at the searches' cutoff, in our DFT code, 2 runs (113 atoms): 24 to 37 s each on one H100.", "single points in r²SCAN, then r²SCAN+rVV10, then PBEsol, with the search for lower states, in our DFT code, 5 runs (113 atoms): 80 to 105 s each on 8 vCPUs (AMD EPYC 9755).", "single points in HSE06, then DD-PBE0, with the search for lower states, in our DFT code, 5 runs (113 atoms): 14 to 25 s each on one H100.", "a stretch of the search for hops, in r²SCAN at the searches' cutoff, in our DFT code (113 atoms): 7,380 s on 16 vCPUs (Intel Xeon Platinum 8259CL)."]}